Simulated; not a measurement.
{"title": "Later ligand exchange, on amorphous SiO₂ with 4.1 OH per nm²: first Cu(hfac)₂ binds at O–H and loses hfac as Hhfac; and in this step the grafted group loses hfac as Hhfac to another O–H", "sort": "later ligand exchange", "process": "Steps of this sort occur in a precursor's half-cycle of atomic layer deposition. These molecules and this surface are one of many combinations that were calculated for comparison, and need not be a working process.", "equation": "O–H* + O–Cu(hfac)* → (O)₂Cu* + Hhfac", "notation": "A star marks what is bound to the surface. The atoms before a grafted atom count the surface's hydrogens that its ligands have taken, and it may be bonded to more. hfac is hexafluoroacetylacetonato.", "surface": "amorphous SiO₂ with 4.1 OH per nm², carrying the product of O–H* + Cu(hfac)₂ → O–Cu(hfac)* + Hhfac. Its Cu atom is bonded to one O and one OH of the face's own", "molecules": ["Cu(hfac)₂, bis(hexafluoroacetylacetonato)copper", "Hhfac, hexafluoroacetylacetone (enol)"], "series": [{"series": "on amorphous SiO₂ with 4.1 OH per nm²: first M(hfac)₂ binds at O–H and loses hfac as Hhfac; and in this step the grafted group loses hfac as Hhfac to another O–H", "what_changes": "the central atom M", "here": "Cu"}, {"series": "on amorphous SiO₂ with 4.1 OH per nm²: first CuL₂ binds at O–H and loses L as HL; and in this step the grafted group loses L as HL to another O–H", "what_changes": "the ligand L", "here": "hfac"}], "method": {"slab": "The slab was cut from a glass that the learned potential PET-MAD-S 1.6 quenched from the melt, and that r²SCAN+rVV10 relaxed to zero stress. Its lower part is held, and the cut bonds there are capped with H or OH. That potential chose which silanols to condense, and annealed the top, and r²SCAN+rVV10 then chose among several forms. This is one patch of 1.5 nm² of one glass, whose sites differ from each other and from other patches'. It has strained small rings, and hollows about 5 Å deep. The first exchange was kept to silanols with another Si's within 3.2 Å, so that a second is in reach. For this record DFT relaxed all but the 34 held atoms of the slab's 115 (CuSi₂₉C₅H₁₂O₆₂F₆), in a periodic cell of 12.05 by 12.04 Å at 91° (1.45 nm²) that is 27.5 Å high.", "dft": "Plane-wave PAW DFT in our DFT code, with a cutoff of 570 eV (around which the plane waves fade out), the Γ point alone, Gaussian smearing of 0.01 eV and a dipole correction. Each gas is one molecule in a box, at the same cutoff. Structures were converged on r²SCAN+rVV10's own forces, to 0.03 eV/Å unless a doubt says otherwise, by our optimiser, in which a learned potential only chooses the next point. Each energy is then a single point with a search for lower electronic states, magnetic ones included. The values in HSE06-D3(BJ), rev-vdW-DF2, RPBE and ωB97M-V are such single points on r²SCAN+rVV10's structures, and not those methods' own minima or saddles. RPBE has no dispersion term, so can put a state that dispersion binds, as it does a large adsorbed molecule, far too high.", "search": "Paths were searched with the potential PET-MAD (PET-MAD-S 1.6, learned from r²SCAN without spin), with D3(BJ) added. From 10 choices of reacting atoms it relaxed 223 poses with the bonds half made, tried to climb from 35 of them to saddles, and drove the bonds from 20 other starts, and found 18 paths, repeats included. The choices were of these sorts: at an OH bonded to one Cu and one Si, with that group's own hydrogen; at an OH bonded to one Si, with that group's own hydrogen; at an OH bonded to one Cu and one Si, with the proton of a neighbour, an OH bonded to one Si. A second learned potential made 177 further searches for saddles. The path that is given began as the second potential's proposal. 5 of the lowest paths were then tried in DFT. The record gives one that runs downhill from the gas if there is one, and otherwise the lowest, preferring those without side reactions. Each saddle has a negative curvature in DFT, and was followed down on both sides. A lower path, or another reaction altogether, may exist.", "zero_point_terms": "They are harmonic, from the vibrations of 11 atoms at and around the reacting bonds, with all the others held. Each is for r²SCAN+rVV10's own states, and needn't suit a method whose value is between others. None is given for a value whose free molecule isn't wholly among those atoms.", "warnings": "The optimiser's points go through the program's interface for dynamics, which can warn of a trajectory's energy whenever the search jumps to an unrelated structure. A real change of electronic state at a given structure shows against its single point, and is then listed as a doubt."}, "known_errors": ["This sort of step missed our check against measurements. Against 4 measured apparent activation energies, of silanes with silica's OH and of water with Al–CH₃, with zero-point terms added, r²SCAN+rVV10 was off by 0.27 eV on average (31% of their mean size), and too low in 2. On the same structures the error was 0.26 eV (30%) in HSE06-D3(BJ), 0.28 eV (33%) in rev-vdW-DF2, 0.48 eV (56%) in RPBE. Of 5 differences over 0.3 eV between those cases, r²SCAN+rVV10 had the right sign in 3, and was off by 0.45 eV (55%) on average. One reference was measured in supercritical CO₂, and one is our slope through two measured rates. No barrier of a metal precursor, or on a nitride, was checked. As a rough test of energies, one molecule's ligand exchanges in r²SCAN+rVV10 released this share of a whole cycle's measured heat, which includes the film's condensation: 72% for Al₂O₃.", "In 97 random steps of this kind, searched with one potential, a second search with twice the tries found a path more than 0.1 eV lower, or one with no barrier, in 16, where barriers averaged 0.9 eV. Three slower ones hadn't ended, and neither search can find a mechanism that wasn't among its routes.", "On our structures, mostly of non-metals, VASP's single points repeated 133 of r²SCAN+rVV10's barriers to 0.008 eV on average (1% of their mean size), and 159 reaction energies to 0.012 eV (1%). A finer k-mesh moved such values by under 0.01 eV on average (under 1%), and by 0.17 eV at most.", "Energies are electronic ones, extrapolated to no smearing, with no zero-point, thermal or entropy terms and no spin–orbit coupling. They hold for this slab and coverage, and the slab's size wasn't varied for this case."], "doubts": ["Some of these results are doubtful; see the notes after them."], "reacting_bonds": {"site_and_mechanism": "at an OH bonded to one Si, with that group's own hydrogen", "bonds_to_form": ["H100–O114", "Cu101–O99"], "bonds_to_break": ["O99–H100"], "bonds_free_to_break_or_stay": ["Cu101–O107", "Cu101–O114"]}, "outcome": "One saddle was found on the path. The path's largest rise is from the surface before the step to the products apart.", "values": [{"quantity": "barrier", "definition": "The energy of the saddle less that of the surface before the step. The path itself starts 0.70 eV above the latter, and no barrier between those two was calculated.", "eV": {"r²SCAN+rVV10": 1.43, "HSE06-D3(BJ)": 1.39, "rev-vdW-DF2": 1.38, "RPBE": 1.6, "ωB97M-V": 1.29}, "agreement": "The slab's 4 methods with dispersion span 0.14 eV, or 10% of r²SCAN+rVV10's value.", "zero_point_term_to_add_eV": {"r²SCAN+rVV10": -0.03}}, {"quantity": "reverse barrier", "definition": "The energy of the saddle less that of the path's end.", "eV": {"r²SCAN+rVV10": 0.46, "HSE06-D3(BJ)": 0.37, "rev-vdW-DF2": 0.43, "RPBE": 0.07, "ωB97M-V": 0.38}, "agreement": "The slab's 4 methods with dispersion span 0.09 eV, or 20% of r²SCAN+rVV10's value.", "zero_point_term_to_add_eV": {"r²SCAN+rVV10": -0.04}}, {"quantity": "largest rise", "definition": "Each method's own largest rise from one state to a later one, between the reactants and the products, among the states that it calculated. In r²SCAN+rVV10 it's from the surface before the step to the products apart.", "eV": {"r²SCAN+rVV10": 1.95, "HSE06-D3(BJ)": 1.79, "rev-vdW-DF2": 1.64, "RPBE": 1.6, "ωB97M-V": 1.84}, "agreement": "The slab's 4 methods with dispersion span 0.31 eV, or 16% of r²SCAN+rVV10's value."}, {"quantity": "reaction energy", "definition": "The energy of the products apart less that of the surface before the step. It's negative where the step releases energy. The surface after was relaxed from this path's end, and may not be in its lowest form.", "eV": {"r²SCAN+rVV10": 1.95, "HSE06-D3(BJ)": 1.79, "rev-vdW-DF2": 1.64, "RPBE": 1.02, "ωB97M-V": 1.84}, "agreement": "The slab's 4 methods with dispersion agree on the sign, and span 0.31 eV, or 16% of r²SCAN+rVV10's value. RPBE, without dispersion, has the same sign as r²SCAN+rVV10."}, {"quantity": "reaction energy before anything leaves", "definition": "The energy of the path's end less that of the surface before the step.", "eV": {"r²SCAN+rVV10": 0.97, "HSE06-D3(BJ)": 1.02, "rev-vdW-DF2": 0.95, "RPBE": 1.53, "ωB97M-V": 0.92}, "agreement": "The slab's 4 methods with dispersion agree on the sign, and span 0.10 eV, or 10% of r²SCAN+rVV10's value. RPBE, without dispersion, has the same sign as r²SCAN+rVV10.", "zero_point_term_to_add_eV": {"r²SCAN+rVV10": 0.01}}, {"quantity": "desorption energy of what leaves", "definition": "The energy of the products apart less that of the path's end. It includes the surface's relaxation afterwards, and no barrier to it was searched for.", "eV": {"r²SCAN+rVV10": 0.98, "HSE06-D3(BJ)": 0.77, "rev-vdW-DF2": 0.7, "RPBE": -0.51, "ωB97M-V": 0.93}, "agreement": "The slab's 4 methods with dispersion agree on the sign, and span 0.28 eV, or 29% of r²SCAN+rVV10's value. RPBE, without dispersion, has the opposite sign to r²SCAN+rVV10."}], "rate_constants": {"about": "log₁₀ of rates in s⁻¹ over one saddle at one site, by harmonic transition-state theory. Each takes its method's energies, and r²SCAN+rVV10's quantum vibrations of the atoms that the zero-point terms cover, with those under 50 cm⁻¹ raised to that. The spread is that of the methods with dispersion. It isn't the whole error, since tunnelling, other paths, anharmonic motion and the other atoms' entropy are left out. None is given where a barrier is too low for the theory, or from a molecule that the method binds by under 3kT. They haven't been checked against measurements, and aren't rates of growth or etching.", "tables": [{"of": "From the surface before the step over the saddle. The products lie above this saddle, so the whole step can be far slower.", "rates": [{"celsius": 100, "log10_per_second": {"r²SCAN+rVV10": -6.4, "HSE06-D3(BJ)": -5.8, "rev-vdW-DF2": -5.7, "RPBE": -8.6, "ωB97M-V": -4.5}, "spread_in_decades": 1.9}, {"celsius": 200, "log10_per_second": {"r²SCAN+rVV10": -2.3, "HSE06-D3(BJ)": -1.9, "rev-vdW-DF2": -1.8, "RPBE": -4.1, "ωB97M-V": -0.9}, "spread_in_decades": 1.4}, {"celsius": 300, "log10_per_second": {"r²SCAN+rVV10": 0.3, "HSE06-D3(BJ)": 0.7, "rev-vdW-DF2": 0.7, "RPBE": -1.2, "ωB97M-V": 1.5}, "spread_in_decades": 1.2}, {"celsius": 400, "log10_per_second": {"r²SCAN+rVV10": 2.1, "HSE06-D3(BJ)": 2.4, "rev-vdW-DF2": 2.5, "RPBE": 0.9, "ωB97M-V": 3.2}, "spread_in_decades": 1.1}]}, {"of": "Backwards from the path's end over the saddle. The molecule can desorb instead, so this doesn't rank gases by how readily they react.", "rates": [{"celsius": 100, "log10_per_second": {"r²SCAN+rVV10": 7.2, "HSE06-D3(BJ)": 8.4, "rev-vdW-DF2": 7.6, "RPBE": null, "ωB97M-V": 8.3}, "spread_in_decades": 1.2}, {"celsius": 200, "log10_per_second": {"r²SCAN+rVV10": 8.4, "HSE06-D3(BJ)": 9.4, "rev-vdW-DF2": 8.8, "RPBE": null, "ωB97M-V": 9.3}, "spread_in_decades": 1.0}, {"celsius": 300, "log10_per_second": {"r²SCAN+rVV10": 9.3, "HSE06-D3(BJ)": 10.1, "rev-vdW-DF2": 9.6, "RPBE": null, "ωB97M-V": 10.0}, "spread_in_decades": 0.8}, {"celsius": 400, "log10_per_second": {"r²SCAN+rVV10": 9.9, "HSE06-D3(BJ)": 10.6, "rev-vdW-DF2": 10.1, "RPBE": null, "ωB97M-V": 10.5}, "spread_in_decades": 0.7}]}]}, "notes": ["A separate search over sites and conformers found no product of this equation alone that lies more than 0.05 eV below this path's."], "states": {"about": "All of these are r²SCAN+rVV10's, unless a key names another method. An atom's number is its place in the cell, and a bonded neighbour is any atom within about 1.3 times the sum of the covalent radii, which at a saddle can be a mere contact. Energies count from the surface before the step, with any arriving gas far away. An imaginary wavenumber is from DFT's curvature along a direction that the optimiser's model gave, so its size is a lower limit. Stiff vibrations are the harmonic ones above 1300 cm⁻¹, of the atoms around the reacting bonds alone. Atoms' moments are Hirshfeld's. A slab's gap and edges are those of the whole thin slab at its k-points, surface states and underside included, so they aren't the material's own. Where a molecule has no bound empty level, its LUMO is a state of its box. The dipole is the whole cell's, and is positive where its positive end is on top.", "in_order": [{"state": "the surface before the step", "is": "a minimum", "energy_eV": 0.0, "lengths_Å": {"H100–O114": 3.35, "Cu101–O99": 3.14, "O99–H100": 0.96, "Cu101–O107": 1.88, "Cu101–O114": 1.93}, "stiff_vibrations_per_cm": [1468, 1609, 3588, 3856], "bonded_neighbours_Å": {"O99": "H100 0.96, Si79 1.63", "H100": "O99 0.96", "Cu101": "O97 1.84, O107 1.88, O114 1.93, O96 1.98", "O107": "C106 1.26, Cu101 1.88", "O114": "C109 1.27, Cu101 1.93"}, "bader_charges_e": {"O99": -1.44, "H100": 0.61, "Cu101": 1.28, "O107": -1.16, "O114": -1.16}, "moments_muB": {"cell": 1.0, "Cu101": 0.68}, "gap_eV": {"r²SCAN+rVV10": 2.09, "HSE06-D3(BJ)": 4.24}, "band_edges_from_the_vacuum_eV": {"r²SCAN+rVV10": {"highest_filled": -6.89, "lowest_empty": -4.79}, "HSE06-D3(BJ)": {"highest_filled": -7.94, "lowest_empty": -3.7}}, "dipole_e_Å": -0.45}, {"state": "the path's start", "is": "a minimum", "energy_eV": 0.7, "lengths_Å": {"H100–O114": 1.41, "Cu101–O99": 1.99, "O99–H100": 1.05, "Cu101–O107": 1.9, "Cu101–O114": 3.37}}, {"state": "the saddle", "is": "a saddle", "energy_eV": 1.43, "lengths_Å": {"H100–O114": 0.98, "Cu101–O99": 1.89, "O99–H100": 2.21, "Cu101–O107": 2.0, "Cu101–O114": 3.27}, "angles_deg": {"O99–H100–O114": 107, "Cu101–O114–H100": 78, "H100–O99–Cu101": 103, "O107–Cu101–O99": 98, "O114–Cu101–O99": 54}, "imaginary_wavenumber_per_cm": 391, "stiff_vibrations_per_cm": [1458, 1678, 3558, 3596], "bonded_neighbours_Å": {"O99": "Si79 1.60, Cu101 1.89", "H100": "O114 0.98", "Cu101": "O99 1.89, O97 1.91, O96 1.96, O107 2.00", "O107": "C106 1.23, Cu101 2.00", "O114": "H100 0.98, C109 1.33"}, "bader_charges_e": {"O99": -1.5, "H100": 0.65, "Cu101": 1.28, "O107": -1.15, "O114": -1.19}, "moments_muB": {"cell": 1.0, "Cu101": 0.71}, "gap_eV": {"r²SCAN+rVV10": 1.95, "HSE06-D3(BJ)": 3.94}, "dipole_e_Å": -0.26}, {"state": "the path's end", "is": "a minimum", "energy_eV": 0.97, "lengths_Å": {"H100–O114": 0.98, "Cu101–O99": 1.88, "O99–H100": 4.42, "Cu101–O107": 2.02, "Cu101–O114": 4.08}, "stiff_vibrations_per_cm": [1345, 1490, 1599, 3471, 3652], "bonded_neighbours_Å": {"O99": "Si79 1.59, Cu101 1.88", "H100": "O114 0.98", "Cu101": "O99 1.88, O97 1.90, O96 1.96, O107 2.02", "O107": "C106 1.25, Cu101 2.02", "O114": "H100 0.98, C109 1.31"}, "bader_charges_e": {"O99": -1.48, "H100": 0.65, "Cu101": 1.28, "O107": -1.19, "O114": -1.16}, "moments_muB": {"cell": 1.0, "Cu101": 0.7}, "gap_eV": {"r²SCAN+rVV10": 1.98, "HSE06-D3(BJ)": 3.81}, "dipole_e_Å": -0.53}, {"state": "the surface after the step", "is": "a minimum", "lengths_Å": {"Cu101–O99": 1.82}, "stiff_vibrations_per_cm": [3723], "bonded_neighbours_Å": {"O99": "Si79 1.60, Cu101 1.82", "Cu101": "O99 1.82, O97 1.85, O96 1.94"}, "bader_charges_e": {"O99": -1.46, "Cu101": 1.22}, "moments_muB": {"cell": 1.0, "Cu101": 0.71}, "gap_eV": {"r²SCAN+rVV10": 1.62, "HSE06-D3(BJ)": 3.83}, "band_edges_from_the_vacuum_eV": {"r²SCAN+rVV10": {"highest_filled": -7.44, "lowest_empty": -5.82}, "HSE06-D3(BJ)": {"highest_filled": -8.59, "lowest_empty": -4.76}}, "dipole_e_Å": -0.5}, {"state": "the leaving gas", "is": "a molecule of C₅H₂O₂F₆", "lengths_Å": {"H100–O114": 1.01}, "stiff_vibrations_per_cm": [1388, 1544, 1664, 2887], "bonded_neighbours_Å": {"H100": "O114 1.01", "O107": "C106 1.23", "O114": "H100 1.01, C109 1.31"}, "bader_charges_e": {"H100": 0.65, "O107": -1.15, "O114": -1.16}, "homo_lumo_gap_eV": {"r²SCAN+rVV10": 3.76, "HSE06-D3(BJ)": 4.67}}]}, "structures": {"about": "Positions in Å of the reacting groups and the atoms that hold them, with the vacuum along +z. The slab is periodic in its plane, so two bonded atoms may be printed a cell apart. The minima and saddles are r²SCAN+rVV10's.", "the path's start": "Si79 11.17 6.54 14.83; O96 8.13 5.30 15.67; O97 7.98 2.84 16.07; O99 11.02 5.19 15.76; H100 11.76 4.45 15.65; Cu101 9.48 4.00 16.19; F102 12.00 1.52 20.03; C103 11.31 2.60 19.64; F104 11.74 3.65 20.38; F105 10.03 2.41 19.89; C106 11.57 2.91 18.14; O107 10.52 3.05 17.46; C108 12.92 2.94 17.77; C109 13.39 3.12 16.48; C110 14.87 2.86 16.18; F111 15.60 2.60 17.27; F112 15.41 3.92 15.57; F113 14.98 1.81 15.35; O114 12.72 3.44 15.46; H115 13.63 2.71 18.55", "the saddle": "Si79 11.17 6.51 14.86; O96 8.19 5.34 15.69; O97 8.08 2.87 16.00; O99 11.07 5.17 15.72; H100 12.64 3.78 15.03; Cu101 9.60 4.03 16.06; F102 11.90 1.34 19.97; C103 11.13 2.40 19.71; F104 11.44 3.37 20.60; F105 9.86 2.06 19.88; C106 11.40 2.91 18.28; O107 10.45 2.94 17.51; C108 12.76 3.35 18.05; C109 13.28 3.55 16.83; C110 14.63 4.21 16.62; F111 15.11 4.75 17.74; F112 14.50 5.18 15.70; F113 15.52 3.33 16.15; O114 12.72 3.08 15.71; H115 13.37 3.56 18.92", "the path's end": "Si79 11.15 6.57 14.86; O96 8.20 5.29 15.66; O97 8.22 2.79 16.00; O99 11.03 5.29 15.80; H100 13.81 2.26 14.19; Cu101 9.65 4.03 16.01; F102 12.07 4.01 19.62; C103 11.67 4.62 18.48; F104 12.27 5.81 18.44; F105 10.35 4.78 18.55; C106 12.08 3.70 17.31; O107 11.19 2.98 16.81; C108 13.46 3.69 17.00; C109 13.99 3.16 15.87; C110 15.47 3.39 15.55; F111 16.24 3.08 16.59; F112 15.68 4.68 15.25; F113 15.84 2.65 14.50; O114 13.29 2.50 14.98; H115 14.13 4.25 17.65"}, "notes_on_the_results": {"doubts": ["The path's start lies 0.70 eV above the surface before the step. No path up to it was converged, so a higher saddle may lie there.", "Another proposed path, which might be lower, came to nothing in DFT. The path has a hump, at which no saddle was found.", "The path starts where Cu101–O114 parted already. No path up to there was converged, so a higher saddle may come first.", "The step draws O97 and O99, which are to hold Cu101, from 4.6 to 3.7 Å apart. Its energies include any strain of that, and may be far lower at a closer pair."]}, "run_times": ["search for the lowest product with the learned potential PET-MAD and D3(BJ), 2 runs (115 to 130 atoms): 525 to 1,025 s each on 16 vCPUs (AMD EPYC).", "first guesses at the step's saddles with the learned potential PET-MAD and D3(BJ), 2 runs (115 to 130 atoms): 719 to 789 s each on 16 vCPUs (AMD EPYC).", "relaxations with a learned potential, and not DFT, 2 runs (100 to 115 atoms): 19 to 76 s each on one shared H100.", "checks of the proposed structures with the learned potential PET-MAD and D3(BJ), 3 runs (115 to 130 atoms): 96 to 270 s each on 8 vCPUs (AMD EPYC, Intel Xeon).", "r²SCAN+rVV10 relaxation in our DFT code, with the learned potential PET-MAD choosing the steps, 11 runs (100 to 115 atoms): 33 to 753 s each on 16 vCPUs (AMD EPYC, Intel Xeon).", "r²SCAN+rVV10 single point in our DFT code, with a search for lower electronic states, 14 runs (100 to 115 atoms): 96 to 342 s each on 16 vCPUs (AMD EPYC, AMD EPYC 9755, Intel Xeon).", "r²SCAN+rVV10 relaxation of a molecule in our DFT code, with the learned potential PET-MAD choosing the steps (29 atoms): 116 s on 16 vCPUs (AMD EPYC).", "r²SCAN+rVV10 single point of a molecule in our DFT code, with a search for lower electronic states (29 atoms): 62 s on 16 vCPUs (AMD EPYC).", "search for the step's paths with the learned potential PET-MAD and D3(BJ) (115 atoms): 4,501 s on 16 vCPUs (AMD EPYC).", "searches for saddles and their ends with a learned potential, and not DFT, 3 runs (115 atoms): 41 to 473 s each on one shared H100.", "turning groups about their bonds, with no energies: 3 s on 4 vCPUs (AMD EPYC).", "r²SCAN+rVV10 search for saddles and their ends in our DFT code, with the learned potential PET-MAD choosing the steps (115 atoms): 10,976 s on 16 vCPUs (AMD EPYC).", "r²SCAN+rVV10 relaxation of a molecule in our DFT code, with the learned potential PET-MAD choosing the steps, 2 runs (15 atoms): 87 to 92 s each on 8 vCPUs (Intel Xeon).", "r²SCAN+rVV10 single point of a molecule in our DFT code, with a search for lower electronic states, 2 runs (15 atoms): 47 to 64 s each on 8 vCPUs (AMD EPYC 9755).", "rev-vdW-DF2 single point of a molecule in our DFT code, with a search for lower electronic states (15 atoms): 30 s on 8 vCPUs (AMD EPYC).", "RPBE single point of a molecule in our DFT code, with a search for lower electronic states (15 atoms): 17 s on 8 vCPUs (AMD EPYC).", "HSE06-D3(BJ) single point of a molecule in our DFT code, with a search for lower electronic states (15 atoms): 12 s on one H100.", "ωB97M-V single point of a molecule in our DFT code, with a search for lower electronic states (15 atoms): 16 s on one H100.", "rev-vdW-DF2 single point in our DFT code, with a search for lower electronic states (115 atoms): 89 s on 16 vCPUs (Intel Xeon 6975P-C).", "RPBE single point in our DFT code, with a search for lower electronic states (115 atoms): 124 s on 16 vCPUs (Intel Xeon).", "HSE06-D3(BJ) single point in our DFT code, with a search for lower electronic states (115 atoms): 18 s on one H100.", "ωB97M-V single point in our DFT code, with a search for lower electronic states (115 atoms): 38 s on one H100.", "rev-vdW-DF2 single points on 3 structures in our DFT code, with a search for lower electronic states (115 atoms): 673 s on 16 vCPUs (Intel Xeon).", "RPBE single points on 3 structures in our DFT code, with a search for lower electronic states (115 atoms): 122 s on 16 vCPUs (AMD EPYC).", "HSE06-D3(BJ) single points on 3 structures in our DFT code, with a search for lower electronic states (115 atoms): 49 s on one H100.", "ωB97M-V single points on 3 structures in our DFT code, with a search for lower electronic states (115 atoms): 122 s on one H100.", "r²SCAN+rVV10 force constants by finite differences in our DFT code, 4 runs (100 to 115 atoms): 924 to 3,595 s each on 16 vCPUs (AMD EPYC, Intel Xeon).", "r²SCAN+rVV10 force constants by finite differences in our DFT code (15 atoms): 162 s on 8 vCPUs (AMD EPYC)."]}